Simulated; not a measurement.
{"subject": "Diffusion of one Co adatom on Nb(100)", "series": ["Adatoms on Nb(100), in which the adatom changes", "Co adatoms on metals' bcc (100) faces, in which the substrate's metal changes"], "substrate": "The cell has Nb₉₆ and one adatom, in 13.17 × 13.17 Å at 90°, and is 23.7 Å high. It was cut from the bcc crystal (a = 3.294 Å in r²SCAN+rVV10), and its lowest 32 atoms are held. The clean slab was relaxed in each semilocal method, also from one random shake, which found nothing lower by over 0.02 eV. No other reconstruction was tried, whatever the real face does.", "method": {"r²SCAN+rVV10": "Plane-wave PAW in the DFT code, with a cutoff of 510 eV (the middle of a smooth one), 3 × 3 k-points centred on Γ, Gaussian smearing of 0.15 eV extrapolated to zero, and a dipole correction. Spin is collinear, with a free moment. Each site and saddle is converged to 0.03 eV/Å on DFT's own forces, and each saddle's DFT curvature along its path is negative or nearly zero, unless a doubt says otherwise. Forces had an SCF tolerance of 1e-6 eV an atom, which is looser than the default. Each energy had the default, and the program's search for lower electronic states.", "PBEsol": "Converged in the same way at its own lattice constant (-0.7%), with a cutoff of 420 eV. Its points began at r²SCAN+rVV10's, and it had no search of its own for other sites or paths.", "RPBE": "Converged in the same way at its own lattice constant (+1.1%), with a cutoff of 420 eV. r²SCAN+rVV10's points didn't give its barriers, so it had a search of its own, from those paths.", "search": "The learned potential PET-OMat-S v1.0.0, corrected to this case's 27 r²SCAN+rVV10 points, proposed the structures. From 5 unlike places it found 2 sites and traced 1 path between sites, and 2 exchanges with one surface atom, of which DFT followed the lowest if it came within about 0.6 eV of the hops. Every energy here is DFT's, but which sites a saddle joins, and the stability of each point in other directions, rest on that corrected potential.", "left_out": "The energies have no zero-point or thermal part, and no spin–orbit coupling. The cell is neutral, and the surface has no defects but those named."}, "known_errors": ["Against 87 measured barriers on flat faces, mostly of metals, r²SCAN+rVV10's median error is 26% (0.08 eV), more often too high than too low, which misses our mark of 20%. Between cases that share an adatom or a substrate and differ by over 0.1 eV, it has the right order in 169 of 186 pairs, with a mean error of 47% of the mean difference. The measurements have errors too, and those of different laboratories sometimes differ severalfold. On the 67 that all three have, the median errors are 25% in r²SCAN+rVV10, 26% in PBEsol and 19% in RPBE.", "Against 26 measured adsorption energies of metal atoms, nearly all on metals, r²SCAN+rVV10's median error is 26% (0.53 eV; always guessing the measured median gives 15%), and it binds too strongly in 21. That misses our mark of 10%.", "A harder search from other starts, begun on another potential, was made for 24 random cases of this sort. It changed none of 31 barriers by over 0.03 eV, and 2 more had a value in only one of the searches. Rearranged structures are only met by chance, and it met one over 0.1 eV below the usual search's lowest in 1 of those cases. In one its lowest site was 1.6 eV (20%) higher.", "In 15 random cases on flat metals, two more layers with a finer k-mesh and more vacuum changed barriers by a mean of 0.01 eV (2% of their mean size) and at most 0.03 eV, and adsorption energies by a mean of 0.04 eV (1% or less of their mean size) and at most 0.14 eV. In 1 case the larger cell gave no barrier. In one more the two cells' lowest sites were unlike structures, 2.8 eV apart.", "In 11 random cases on flat metals, a wider cell changed barriers by a mean of 0.01 eV (3% of their mean size) and at most 0.07 eV, and adsorption energies by a mean of 0.04 eV (1% of their mean size) and at most 0.11 eV. In one more the two cells' lowest sites were unlike structures, 1.1 eV apart."], "meanings": "An adsorption energy is from the clean slab and the free atom, and is negative where the atom binds. A barrier for hopping is the highest saddle on the lowest route that was found from the adatom's lowest site to a copy of it, less that site's energy. A structure counts as rearranged, and not as a site, if an atom of the slab has left its place, or if the adatom lies over 2 Å below where it would touch the slab from above (by covalent radii). In an exchange the adatom takes a surface atom's place, and that atom becomes the adatom. Its barrier also counts from the lowest site.", "energies_eV": {"barrier for hopping, in the easiest direction": {"r²SCAN+rVV10": 0.959, "PBEsol": 0.989, "RPBE": 1.06}, "barrier for exchange with a surface atom": {"r²SCAN+rVV10": 1.39, "PBEsol": 1.289, "RPBE": 1.386}, "adsorption energy": {"r²SCAN+rVV10": -4.873, "PBEsol": -5.994, "RPBE": -4.617}}, "agreement_between_methods": ["The barrier for hopping spans 0.101 eV among these 3 methods, or 10% of their mean size.", "The adsorption energy spans 1.377 eV among these 3 methods, or 27% of their mean size.", "Of the easiest hop and exchange, the easiest hop is lower in r²SCAN+rVV10, PBEsol and RPBE.", "They agree on the sign of each energy that more than one of them gives."], "rates_per_second": {"about": "At 25, 100, 250 and 400 °C, for crossing one copy of that saddle from the site that its barrier counts from, by transition-state theory with no tunnelling or recrossing. Every method takes r²SCAN+rVV10's prefactors, which treat the adatom alone, on a held slab, as a quantum harmonic oscillator. The prefactors haven't been checked against measurements, and an error of 0.1 eV in a barrier changes a rate 49-fold at 25 °C and 5.6-fold at 400 °C.", "hopping, in the easiest direction": {"prefactor": "3.1e12, 3.1e12, 3.1e12, 3.1e12 (from vibrations of 4.2, 4.2 and 5.5 THz at the site, and 4.9 and 6.5 THz across the saddle)", "r²SCAN+rVV10": "1.9e-4, 3.4e-1, 1.8e3, 2.0e5", "PBEsol": "5.9e-5, 1.3e-1, 9.1e2, 1.2e5", "RPBE": "3.7e-6, 1.5e-2, 1.9e2, 3.6e4", "fastest_over_slowest": "51, 23, 9.4, 5.7"}, "exchange with a surface atom": {"prefactor": "3.1e12, 3.1e12, 3.1e12, 3.1e12 (assumed to be that for hopping in the easiest direction, so these rates may be tenfold off or more)", "r²SCAN+rVV10": "9.8e-12, 5.2e-7, 1.2e-1, 1.2e2", "PBEsol": "5.0e-10, 1.2e-5, 1.2e0, 6.9e2", "RPBE": "1.1e-11, 5.8e-7, 1.4e-1, 1.3e2", "fastest_over_slowest": "51, 23, 9.4, 5.7"}}, "routes_in_r²SCAN+rVV10": {"barrier for hopping, in the easiest direction": "Routes of this height span the whole plane. On the corrected potential one of them has 1 move, of 3.3 Å, and advances by (-3.3, 0.0) Å.", "barrier for exchange with a surface atom": "On the corrected potential the Nb atom that is pushed out ends 4.3 Å from where the adatom was."}, "sites_and_saddles_in_r²SCAN+rVV10": {"lowest site": {"place": "a fourfold hollow", "nearest_neighbours_A": "4 Nb at 2.52, 1 Nb at 2.96", "height_over_the_clean_slab's_outermost_atom_A": 1.4, "most_displaced_atom_of_the_slab": "Nb, by 0.20 Å", "adatom's_Bader_charge_e": -0.84, "adatom's_Hirshfeld_moment_muB": 1.51, "cell's_moment_muB": 1.05, "change_in_the_work_function_eV": 0.12, "atoms_around_the_adatom_A": "Co 0.00 0.00 0.00; Nb 1.53 -1.53 -1.28; Nb -1.53 -1.53 -1.28; Nb 1.53 1.53 -1.28; Nb -1.53 1.53 -1.28; Nb 0.00 0.00 -2.96"}, "saddle of the hop": {"energy_over_the_lowest_site_eV": 0.959, "place": "0.3 Å from a bridge", "nearest_neighbours_A": "2 Nb at 2.26, 1 Nb at 2.64", "height_over_the_clean_slab's_outermost_atom_A": 0.91, "most_displaced_atom_of_the_slab": "Nb, by 0.52 Å", "adatom's_Bader_charge_e": -0.8, "adatom's_Hirshfeld_moment_muB": 1.34, "cell's_moment_muB": 2.17, "change_in_the_work_function_eV": 0.2, "adatom's_rough_share_of_the_motion_along_the_path": 0.85, "atoms_around_the_adatom_A": "Co 0.00 0.00 0.00; Nb -2.12 -0.28 -0.71; Nb 2.13 -0.27 -0.71; Nb 0.00 1.28 -2.30; Nb 0.00 -1.86 -2.20; Nb -1.61 2.81 -0.87; Nb 1.61 2.81 -0.87; Nb -1.65 -3.49 -0.88; Nb 1.66 -3.49 -0.88"}, "saddle of the exchange": {"energy_over_the_lowest_site_eV": 1.39, "nearest_neighbours_A": "1 Nb at 2.33, 1 Nb at 2.41, 2 Nb at 2.57", "height_over_the_clean_slab's_outermost_atom_A": 0.4, "most_displaced_atom_of_the_slab": "Nb, by 1.33 Å, with its neighbours 1 Co at 2.41, 1 Nb at 2.56, 2 Nb at 2.75 Å", "adatom's_Bader_charge_e": -0.9, "adatom's_Hirshfeld_moment_muB": 1.16, "cell's_moment_muB": 1.1, "change_in_the_work_function_eV": 0.16, "adatom's_rough_share_of_the_motion_along_the_path": 0.5, "atoms_around_the_adatom_A": "Co 0.00 0.00 0.00; Nb 0.83 0.82 -2.02; Nb -1.70 -1.70 0.21; Nb -0.81 2.42 -0.31; Nb 2.43 -0.81 -0.31; Nb -2.41 0.65 -1.70; Nb 0.65 -2.41 -1.70; Nb 2.34 2.34 -0.41; Nb -0.88 -0.88 -3.52; Nb -2.58 -2.58 -2.03"}, "end of the exchange": {"nearest_neighbours_A": "1 Nb at 2.37, 1 Nb at 2.54, 2 Nb at 2.62, 1 Nb at 2.79", "height_over_the_clean_slab's_outermost_atom_A": -0.17, "most_displaced_atom_of_the_slab": "Nb, by 2.42 Å, with its neighbours 1 Co at 2.37, 2 Nb at 2.59, 1 Nb at 2.79, 1 Nb at 2.99 Å", "place": "in the place of the atom that it pushed out", "adatom's_Bader_charge_e": -0.79, "adatom's_Hirshfeld_moment_muB": 1.35, "cell's_moment_muB": 1.65, "change_in_the_work_function_eV": -0.05, "atoms_around_the_adatom_A": "Co 0.00 0.00 0.00; Nb -1.25 -1.25 1.58; Nb -1.50 -1.50 -1.39; Nb -1.47 1.76 -1.26; Nb 1.76 -1.47 -1.26; Nb 1.77 1.76 -1.25; Nb 0.14 0.14 -2.98; Nb -3.08 0.08 0.33; Nb 0.08 -3.08 0.33; Nb 0.15 3.41 0.21; Nb 3.41 0.15 0.21"}}, "in_the_other_searches": {"RPBE": {"lowest site": {"place": "a fourfold hollow", "nearest_neighbours_A": "4 Nb at 2.54, 1 Nb at 2.96", "size_of_the_adatom's_moment_muB": 1.0}, "saddle of the easiest hop": {"place": "0.3 Å from a bridge", "nearest_neighbours_A": "2 Nb at 2.27, 1 Nb at 2.56", "size_of_the_adatom's_moment_muB": 0.53}}}, "clean_surface": {"work_function_eV": {"r²SCAN+rVV10": 3.64, "PBEsol": 3.66, "RPBE": 3.39}, "top_layer's_d_band_centre_from_the_Fermi_level_eV": {"r²SCAN+rVV10": {"Nb": 0.66}}}, "free_atom": {"moment_muB": {"r²SCAN+rVV10": 3.0, "PBEsol": 3.0, "RPBE": 3.0}}, "run_times": ["r²SCAN+rVV10 relaxation of a bulk metal in the DFT code (1 atoms): 10 s on 8 vCPUs (AMD EPYC).", "r²SCAN+rVV10 relaxation of a clean slab (96 atoms): 1,505 s on 16 vCPUs (AMD EPYC).", "search for sites and paths on the learned potential PET-OMat-S v1.0.0 (97 atoms): 91 s on 8 vCPUs (Intel Xeon).", "r²SCAN+rVV10 single points that steer the search in the DFT code, 7 runs (97 atoms): 20 to 39 s each on one H100.", "search for sites and paths on the learned potential PET-OMat-S v1.0.0, corrected to the DFT points so far, 6 runs (97 atoms): 121 to 261 s each on 8 vCPUs (AMD EPYC, Intel Xeon).", "r²SCAN+rVV10 points that settle a minimum, and its search for lower states, in the DFT code, 2 runs (97 atoms): 86 to 111 s each on one H100.", "r²SCAN+rVV10 points that settle a saddle, and its search for lower states, in the DFT code, 2 runs (97 atoms): 152 to 155 s each on one H100.", "r²SCAN+rVV10 single point of a clean slab, with the search for lower states, in the DFT code (96 atoms): 71 s on one H100.", "r²SCAN+rVV10 states of a free atom in the DFT code (1 atoms): 152 s on 8 vCPUs (AMD EPYC).", "r²SCAN+rVV10 single points for the adatom's vibrations in the DFT code, 2 runs (97 atoms): 58 to 64 s each on one H100.", "PBEsol relaxation of a bulk metal in the DFT code (1 atoms): 8 s on 8 vCPUs (AMD EPYC).", "PBEsol relaxation of a clean slab, 2 runs (96 atoms): 76 to 498 s each on 16 vCPUs (Intel Xeon).", "PBEsol single point of a clean slab, with the search for lower states, in the DFT code (96 atoms): 527 s on 16 vCPUs (Intel Xeon).", "PBEsol states of a free atom in the DFT code (1 atoms): 26 s on 8 vCPUs (AMD EPYC).", "PBEsol points that settle a minimum, and its search for lower states, in the DFT code (97 atoms): 44 s on one H100.", "PBEsol points that settle a saddle, and its search for lower states, in the DFT code, 2 runs (97 atoms): 85 to 97 s each on one H100.", "RPBE relaxation of a bulk metal in the DFT code (1 atoms): 8 s on 8 vCPUs (AMD EPYC).", "RPBE relaxation of a clean slab, 2 runs (96 atoms): 34 to 669 s each on 16 vCPUs (AMD EPYC).", "RPBE single point of a clean slab, with the search for lower states, in the DFT code (96 atoms): 440 s on 16 vCPUs (AMD EPYC).", "RPBE states of a free atom in the DFT code (1 atoms): 30 s on 8 vCPUs (AMD EPYC).", "RPBE points that settle a minimum, and its search for lower states, in the DFT code, 2 runs (97 atoms): 31 to 45 s each on one H100.", "RPBE points that settle a saddle, and its search for lower states, in the DFT code, 3 runs (97 atoms): 55 to 130 s each on one H100.", "RPBE single points that steer the search in the DFT code, 3 runs (97 atoms): 17 to 22 s each on one H100."]}